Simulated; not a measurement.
{"formula": "BaFe2C2", "space_group": "I4/mmm", "property": "orbital make-up of the electronic states", "method": {"name": "r²SCAN, with Löwdin's projections of the states", "program": "our DFT code", "known_error": "In our tests on 61 crystals, our DFT code and VASP agreed within 0.05 eV on a centre and 1 point on a share nine times in ten, but another choice of orbitals often changes a share by 10 to 60% of itself, and typically moves a centre by 0.1 eV, or by 0.3 for an early metal's d and 0.7 for a metal's p."}, "notes": ["Our DFT code projects the states on free atoms' orbitals, made orthogonal by Löwdin's method, and our own script averages over energy, so counts and shares are approximate.", "A shell's centre is the mean energy of the middle 80% of its filled states, over all its element's atoms, and its marks are the means around their 10% and 90% points. Its count includes its share of the bonds, so a formally empty shell has one too.", "Energies are from the Fermi level, and states are counted down to −12 eV, or −17 for Ba 5p and C 2p. A shell may have gaps between its marks, so its centre is a mean and needn't be a level. Weight in a distant band can pull a mark far out, and the centre too.", "Densities of states are of both spins, and are converged to about 5%, except beside narrow peaks and in dips. Those at the Fermi level are averaged over about 0.1 eV, so beside a steep edge they take in its tail.", "The rest of the states lies in shells that aren't named, such as most elements' outer s, or in no orbital, as between the atoms. Most metals' empty p shells aren't projected on, so their neighbours' counts and shares take in part of that weight.", "The empty d shell of Ba is projected on for the shares, and not for the counts.", "The d shell of Ba is wide enough to take in part of the neighbours' states, so its weight at the Fermi level can be too high.", "These states are calculated without spin–orbit coupling, which would split Ba 5p.", "The remaining notes are on the crystal's structure and ground state.", "r²SCAN puts the magnetic metals Cr, Fe and Co too low in energy beside many of their compounds, so one that has been made can seem unstable, most of all where that element is among its competing phases.", "r²SCAN can give a metal moments that are too large, or that the real one lacks, and can choose the wrong order."], "structure": {"cell": {"a": 3.548, "c": 11.241}, "sites": [["Ba", "2a", 0, 0, 0], ["Fe", "4d", 0, 0.5, 0.25], ["C", "4e", 0, 0, 0.3182]], "relaxed_in": "r²SCAN", "starting_structure": "a calculated one, made by putting other elements into a structure from the Materials Project or the Crystallography Open Database and relaxing it with the learned potential PET-OMat"}, "values": {"filled_shells": {"Ba 5p": {"electrons_per_atom": 5.9, "centre_eV": -14.06, "lower_mark_eV": -14.9, "upper_mark_eV": -12.7}, "Fe 3d": {"electrons_per_atom": 6.8, "centre_eV": -2.71, "lower_mark_eV": -5.5, "upper_mark_eV": -0.5}, "C 2p": {"electrons_per_atom": 3.5, "centre_eV": -4.2, "lower_mark_eV": -5.9, "upper_mark_eV": -2.0}}, "states_at_the_fermi_level_per_eV_per_atom": 0.44, "mean_states_per_eV_per_atom_in_ranges_from_the_fermi_level": {"−1.5 to 0 eV": 0.67, "−0.3 to 0 eV": 0.7, "0 to 0.3 eV": 0.3, "0 to 1.5 eV": 0.55}, "shares_at_the_fermi_level_percent": {"Fe 3d": 73, "Ba 5d": 13, "C 2p": 10, "the rest": 5}, "states_at_the_fermi_level_per_eV_per_atom_of_its_element": {"Ba 5d": 0.27, "Fe 3d": 0.79, "C 2p": 0.11}}, "ground_state": {"method": "r²SCAN", "program": "our DFT code", "energy_above_hull_meV_per_atom": 161, "magnetic_order": "antiferromagnetic"}, "notes_on_the_results": {"notes": ["Within 1.5 eV of the Fermi level the density of states, per eV and atom and averaged over about 0.1 eV, is highest (1.13) at −0.35 eV. It stays above half of that from −0.53 to −0.08 eV. Within 1.5 eV of the Fermi level it is lowest (0.26) at −0.65 eV."]}, "run_times": {"this_property": ["Our DFT code, r²SCAN single point with density of states, 2 runs (10 atoms, 400 k-points, 2,166-point k-mesh for the density of states, spin-polarised): 43 to 47 s each on 16 vCPUs (AMD EPYC).", "Of these, the runs added for the analysis of the shells (methods run: r²SCAN) used 13 vCPU-minutes.", "Of these, the runs added for the analysis of the Fermi level (methods run: r²SCAN) used 11 vCPU-minutes.", "A calculation may also rest on runs that weren't added for it."]}}